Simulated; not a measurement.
{"formula": "Ba2SiSe4", "space_group": "P2_1/m", "property": "phonon spectrum", "method": {"name": "harmonic phonons by finite displacements in r²SCAN+rVV10", "program": "The DFT code for the forces and phonopy 4.13 for the interpolation, with our own scripts for the force constants and sums", "known_error": "In our tests of r²SCAN on insulators without moments, the highest optical frequency at Γ, without any longitudinal shift, was typically 1.3% from the measured one (91 crystals) and the entropy at 298 K 1.2% (62), with nine in ten within about 6 and 4%, but one soft polar mode was 30% too low."}, "notes": ["The force constants are from frozen waves at 8 distinct wavevectors, on a superlattice that is at least 13 Å across.", "The LO–TO splitting is from Born charges and ε∞ found by perturbation theory with r²SCAN.", "The optical frequencies at Γ are without the shift of the longitudinal modes.", "The sums over the modes are given whether or not the crystal survives to each temperature, and leave out anharmonicity and thermal expansion.", "An instability between the calculated wavevectors could be missed, as could a weak one to a uniform strain.", "The Debye temperature is that of a Debye spectrum with the same mean frequency, and can lie far from the usual one, which rests on the sound waves.", "The dispersion's lines are in the reciprocal axes of the conventional cell, and run from Γ up to the wave that doubles the primitive cell. A point with * is interpolated, which is least sure for the lowest branches, and can make a real mode imaginary. At ζ = 0 the longitudinal modes have their shift for that direction.", "Wavevectors q are in the reciprocal axes of the conventional cell.", "The remaining notes are on the crystal's structure and ground state.", "The gap in r²SCAN+rVV10 is typically 20 to 30% too narrow, by our tests."], "caution": "The crystal's structure or ground state is in some doubt; see the notes after the results.", "structure": {"cell": {"a": 6.878, "b": 7.03, "c": 9.194, "beta": 109.24}, "sites": [["Ba", "2e", 0.2088, 0.25, 0.0415], ["Ba", "2e", 0.2956, 0.25, 0.5813], ["Si", "2e", 0.8007, 0.25, 0.2148], ["Se", "2e", 0.589, 0.25, 0.3595], ["Se", "2e", 0.6444, 0.25, 0.9534], ["Se", "4f", 0.0112, 0.5052, 0.277]], "relaxed_in": "r²SCAN+rVV10", "starting_structure": "a calculated one from the Materials Project"}, "values": {"has_imaginary_modes": false, "highest_frequency_cm-1": 451, "optical_frequencies_at_gamma_cm-1": [43, 48, 52, 58, 61, 64, 65, 67, 72, 74, 76, 80, 87, 94, 97, 99, 103, 103, 106, 108, 114, 116, 128, 129, 133, 133, 134, 159, 162, 168, 172, 230, 230, 409, 418, 426, 426, 430, 434], "highest_longitudinal_frequency_at_gamma_cm-1": 450, "frequencies_at_zone_boundary_cm-1": {"q = (1/2, 0, 1/2)": [25, 35, 37, 43, 49, 51, 55, 60, 61, 61, 73, 74, 75, 78, 80, 82, 96, 99, 101, 102, 104, 109, 112, 120, 121, 123, 132, 133, 134, 135, 160, 162, 168, 169, 230, 231, 406, 414, 427, 430, 438, 450], "q = (1/2, 0, 0)": [32, 40, 45, 49, 52, 53, 57, 59, 62, 63, 67, 73, 73, 76, 76, 88, 93, 94, 98, 99, 104, 106, 115, 118, 121, 127, 134, 135, 137, 139, 158, 163, 164, 171, 230, 232, 407, 417, 428, 429, 438, 446], "q = (0, 0, 1/2)": [33, 38, 39, 40, 51, 53, 56, 61, 61, 64, 68, 69, 70, 76, 77, 81, 95, 97, 98, 101, 104, 104, 119, 120, 124, 125, 133, 134, 134, 136, 161, 164, 170, 170, 230, 231, 411, 423, 428, 430, 433, 436], "q = (0, 1/2, 0)": [36, 36, 46, 46, 51, 51, 59, 59, 64, 64, 76, 76, 82, 82, 83, 83, 96, 96, 98, 98, 104, 104, 124, 124, 128, 128, 137, 137, 146, 146, 158, 158, 160, 160, 227, 227, 409, 409, 424, 424, 437, 437], "q = (1/2, 1/2, 0)": [39, 39, 52, 52, 56, 56, 58, 58, 66, 66, 75, 75, 79, 79, 86, 86, 89, 89, 103, 103, 111, 111, 124, 124, 130, 130, 136, 136, 145, 145, 157, 157, 159, 159, 227, 227, 408, 408, 429, 429, 437, 437], "q = (0, 1/2, 1/2)": [39, 39, 48, 48, 51, 51, 58, 58, 65, 65, 72, 72, 80, 80, 89, 89, 94, 94, 104, 104, 106, 106, 123, 123, 128, 128, 136, 136, 145, 145, 158, 158, 159, 159, 227, 227, 408, 408, 424, 424, 438, 438], "q = (1/2, 1/2, 1/2)": [43, 43, 51, 51, 56, 56, 60, 60, 62, 62, 74, 74, 79, 79, 82, 82, 95, 95, 103, 103, 107, 107, 123, 123, 128, 128, 136, 136, 144, 144, 158, 158, 159, 159, 226, 226, 408, 408, 431, 431, 436, 436]}, "dispersion_cm-1": {"(ζ, 0, 0)": {"ζ = 0": [0, 0, 0, 43, 48, 52, 58, 61, 65, 67, 67, 72, 74, 76, 80, 87, 94, 97, 103, 103, 106, 107, 114, 115, 128, 128, 133, 133, 133, 134, 159, 162, 168, 176, 230, 232, 409, 418, 426, 426, 430, 448], "ζ = 1/4*": [19, 29, 35, 43, 51, 52, 57, 58, 65, 66, 67, 70, 73, 76, 78, 87, 94, 97, 100, 104, 104, 107, 115, 115, 124, 127, 133, 134, 135, 138, 158, 163, 166, 174, 230, 232, 408, 417, 427, 427, 434, 448], "ζ = 1/2": [32, 40, 45, 49, 52, 53, 57, 59, 62, 63, 67, 73, 73, 76, 76, 88, 93, 94, 98, 99, 104, 106, 115, 118, 121, 127, 134, 135, 137, 139, 158, 163, 164, 171, 230, 232, 407, 417, 428, 429, 438, 446]}, "(0, ζ, 0)": {"ζ = 0": [0, 0, 0, 48, 52, 57, 61, 63, 64, 65, 68, 72, 74, 76, 80, 87, 94, 97, 99, 103, 106, 108, 113, 116, 119, 128, 129, 133, 133, 143, 159, 162, 168, 172, 230, 230, 409, 418, 426, 430, 434, 440], "ζ = 1/4*": [18, 24, 36, 49, 53, 55, 60, 61, 63, 67, 71, 73, 76, 80, 82, 86, 95, 98, 100, 101, 104, 107, 118, 120, 124, 126, 132, 135, 140, 144, 158, 160, 165, 167, 228, 229, 409, 414, 427, 427, 434, 440], "ζ = 1/2": [36, 36, 46, 46, 51, 51, 59, 59, 64, 64, 76, 76, 82, 82, 83, 83, 96, 96, 98, 98, 104, 104, 124, 124, 128, 128, 137, 137, 146, 146, 158, 158, 160, 160, 227, 227, 409, 409, 424, 424, 437, 437]}, "(0, 0, ζ)": {"ζ = 0": [0, 0, 0, 43, 48, 52, 58, 61, 65, 66, 67, 72, 74, 76, 80, 88, 94, 97, 101, 103, 103, 106, 114, 116, 128, 128, 133, 133, 134, 137, 161, 162, 168, 175, 230, 230, 409, 426, 426, 430, 434, 437], "ζ = 1/4*": [19, 20, 32, 45, 52, 52, 55, 57, 59, 68, 69, 71, 74, 76, 79, 84, 94, 95, 100, 102, 103, 105, 116, 119, 126, 126, 134, 134, 134, 135, 161, 163, 168, 173, 230, 231, 410, 424, 428, 430, 434, 437], "ζ = 1/2": [33, 38, 39, 40, 51, 53, 56, 61, 61, 64, 68, 69, 70, 76, 77, 81, 95, 97, 98, 101, 104, 104, 119, 120, 124, 125, 133, 134, 134, 136, 161, 164, 170, 170, 230, 231, 411, 423, 428, 430, 433, 436]}}, "density_of_states": {"bin_width_cm-1": 25, "percent_of_modes": [1, 8, 20, 15, 14, 13, 10, 0, 0, 5, 0, 0, 0, 0, 0, 0, 5, 9, 0]}, "mean_frequency_cm-1": 149, "mean_frequency_by_element_cm-1": {"Ba": 79, "Si": 373, "Se": 129}, "debye_temperature_of_the_mean_frequency_K": 287, "widest_gap_cm-1": 173, "branch_groups": [{"branches": 30, "range_cm-1": [0, 146], "kinetic_energy_percent": {"Se": 58, "Ba": 39}}, {"branches": 4, "range_cm-1": [156, 177], "kinetic_energy_percent": {"Se": 91}}, {"branches": 2, "range_cm-1": [226, 232], "kinetic_energy_percent": {"Se": 99}}, {"branches": 6, "range_cm-1": [405, 451], "kinetic_energy_percent": {"Si": 83, "Se": 16}}], "zero_point_energy_meV_per_atom": 27.8, "vibrational_free_energy_meV_per_atom": {"50 K": 27, "100 K": 20, "200 K": -6, "298 K": -43, "600 K": -199, "1000 K": -465}, "vibrational_entropy_J_per_K_mol_atoms": {"50 K": 7.3, "100 K": 17.6, "200 K": 31.5, "298 K": 40.5, "600 K": 57.4, "1000 K": 70.0}, "isochoric_heat_capacity_J_per_K_mol_atoms": {"50 K": 11.4, "100 K": 17.8, "200 K": 22.0, "298 K": 23.4, "600 K": 24.5, "1000 K": 24.8}, "isochoric_specific_heat_at_298_K_J_per_g_K": 0.265, "mean_on_site_force_constant_N_per_m": {"Ba": 59, "Si": 254, "Se": 106}, "rms_displacement_along_one_axis_at_298_K_Å": {"Ba": 0.123, "Si": 0.106, "Se": 0.124}, "rms_displacement_along_one_axis_at_0_K_Å": {"Ba": 0.043, "Si": 0.049, "Se": 0.048}, "rms_displacement_by_axis_at_298_K_Å": {"Ba": {"a": 0.124, "b": 0.132, "c": 0.108}, "Si": {"a": 0.106, "b": 0.104, "c": 0.103}, "Se": {"a": 0.123, "b": 0.131, "c": 0.114}}}, "ground_state": {"method": "r²SCAN+rVV10", "program": "dft", "energy_above_hull_meV_per_atom": 0, "magnetic_order": "none"}, "notes_on_the_results": {"notes": ["The zone's boundary is listed only where a wave doubles the cell. The softest mode there has 51% of its kinetic energy on Se and 44% on Ba.", "The remaining notes are on the crystal's structure and ground state.", "Learned potentials relaxed some other structures of this formula and put them higher, and DFT didn't calculate them, so one may still be lower."]}, "run_times": {"this_property": ["r²SCAN+rVV10 single point (14 atoms, 48 k-points): 34 s on 4 vCPUs (AMD EPYC).", "r²SCAN+rVV10 single point, 109 runs: from 10 s (14 atoms, 48 k-points) to 30 s (28 atoms, 24 k-points) on 16 vCPUs (AMD EPYC), summing to 38 min.", "r²SCAN DFPT permittivity and Born charges with their ground state (14 atoms, 36 k-points, 96-point k-mesh for the density and further k-points of its own for the field's response): 99 s on 16 vCPUs (AMD EPYC).", "phonopy, phonon spectrum and thermal properties from given force constants (14 atoms): 3 s on 4 vCPUs (AMD EPYC).", "phonopy, phonon density of states from given force constants (14 atoms): 3 s on 4 vCPUs (AMD EPYC).", "phonopy, phonon dispersion from given force constants (14 atoms): 1 s on 4 vCPUs (AMD EPYC).", "Together these used 11 vCPU-hours."]}}